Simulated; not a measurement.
{"material": "amorphous Si₈₆Al₁₄ oxynitride with 84% N", "family": "silicate glasses and oxynitrides", "design": {"base": "Si", "second": "Al", "second_percent": 14, "third": null, "third_percent": 0, "fourth": null, "fourth_percent": 0, "nitrogen": 84}, "nominal_atomic_percent": {"Al": 5.93, "N": 48.39, "O": 9.22, "Si": 36.45}, "method": "One cell of this glass, which learned potentials quenched from the melt and DFT then relaxed. One cell's values scatter about the glass's. Springs kept the hot anions from pairing. So fast a quench leaves more disorder than a real glass has, and the composition may really crystallise or unmix. VASP then calculated the cells in r²SCAN+rVV10 at one k-point, without spin. A cell counts as relaxed if no force is over 0.15 eV/Å. A learned potential proposes how the ions follow a strain or a field, and directions in which it slides are pinned. That can leave one cell's modulus a fifth too high. The moduli are Voigt's averages, an upper bound. Neighbours are counted within 1.32 times the cation's usual distance to its three nearest anions, and their means are over the cations. The mean bond length averages each kind of bond's median. The formation energy is from the elements' crystals and molecules, whose runs had their own cutoff and k-meshes, with no correction. The electrons' responses are plain r²SCAN's. The spectrum is of independent electrons on a finer mesh, with the empty bands raised by HSE06's shift. Tauc's line is fitted where α is 30,000 to 200,000 per cm, and no gap is given where it ends well below the cells' lowest transitions. The index is at 633 nm, from ε∞ in a finite field, with that spectrum's dispersion.", "check_against_measurements": {"summary": "Against measurements on dense films and bulk glasses of oxides and oxynitrides, this method's mean error, and its root-mean-square error in a change, were: density 1% low and 5% (45 cases); Young's modulus 18% low and 21% (29 cases); index 1% high and 3% (34 cases); dielectric constant κ 3% low and 37% (76 cases); Tauc gap 13% low and 23% (31 cases, and 1 with no value). Over amorphous materials of all sorts, they were 1% high and 2% for 50 bond lengths, and 1% high and 13% for 53 coordination numbers. No formation energy or thermal conductivity was compared.", "properties": {"density": {"bar": "met", "least_change_taken_as_resolved": "12%"}, "Young's modulus": {"bar": "missed, with an error in a change of 21% (23% among films), against a bar of 11% and 64% for predicting no change", "least_change_taken_as_resolved": "26%"}, "refractive index": {"bar": "missed, with an error in a change of 4.1% among films, against a bar of 3.5% and 19% for predicting no change", "least_change_taken_as_resolved": "7%"}, "dielectric constant κ": {"bar": "missed, with an error in a change of 37% (45% among films), against a bar of 15% and 90% for predicting no change", "least_change_taken_as_resolved": "45%"}, "Tauc gap": {"bar": "missed, with an error in a change of 23%, against a bar of 9% and 39% for predicting no change", "least_change_taken_as_resolved": "26%"}, "mean bond length": {"bar": "missed, with an error in a change of 2.7% among films, against a bar of 2% and 22% for predicting no change", "least_change_taken_as_resolved": "4%"}, "mean coordination number": {"bar": "missed, with an error in a change of 13% (15% among films), against a bar of 10% and 69% for predicting no change", "least_change_taken_as_resolved": "17%"}}}, "atoms_in_the_cell": {"Al": 6, "N": 48, "O": 9, "Si": 36}, "density_g_per_cm3": 3.0, "youngs_modulus_gpa": 235.317, "mean_coordination": 4.119, "mean_bond_length_angstrom": 1.766, "formation_energy_ev_per_atom": -1.363, "static_dielectric_constant": 8.471, "refractive_index": 1.973, "tauc_gap_ev": 4.728, "bulk_modulus_gpa": 157.353, "shear_modulus_gpa": 94.07, "electronic_dielectric_constant": 3.79, "hse06_gap_between_levels_at_gamma_ev": 4.463, "failures": [], "structure_from_the_learned_potential": {"cubic_cell_side_angstrom": 10.341, "positions_angstrom": {"Al": [[3.174, 8.164, 1.03], [7.563, 1.912, 2.189], [2.197, 10.12, 2.673], [0.376, 2.097, 7.545], [3.255, 4.205, 7.004], [5.745, 6.542, 1.977]], "N": [[5.388, 4.375, 9.762], [8.124, 3.817, 9.525], [9.108, 3.253, 7.12], [5.145, 6.736, 3.723], [5.18, 9.838, 8.371], [4.898, 4.025, 3.897], [4.228, 2.676, 6.616], [10.323, 1.895, 5.432], [2.717, 5.655, 3.168], [4.973, 9.294, 0.791], [5.782, 0.515, 5.954], [6.92, 3.111, 5.788], [7.083, 8.377, 6.853], [9.511, 7.779, 7.917], [0.993, 0.237, 8.314], [2.998, 4.817, 8.72], [7.118, 7.705, 9.41], [0.683, 0.476, 3.471], [1.324, 7.842, 9.57], [3.522, 5.679, 5.898], [4.498, 8.403, 5.921], [7.045, 5.427, 1.401], [9.062, 1.758, 0.855], [9.302, 5.844, 3.116], [6.498, 2.249, 8.095], [3.144, 8.563, 3.338], [9.408, 4.282, 1.295], [2.72, 2.353, 4.365], [3.663, 3.569, 1.586], [0.439, 5.495, 8.141], [9.411, 6.803, 0.331], [3.577, 1.011, 2.308], [7.118, 0.112, 9.769], [7.579, 0.088, 1.979], [4.531, 1.569, 10.019], [10.151, 9.537, 6.033], [8.216, 3.251, 3.67], [4.913, 6.745, 8.112], [5.802, 9.445, 3.69], [1.432, 7.692, 1.809], [9.596, 9.457, 10.235], [2.03, 7.959, 7.054], [2.325, 9.906, 0.578], [1.512, 5.299, 0.528], [7.64, 5.427, 7.503], [4.06, 6.405, 0.724], [5.953, 1.868, 3.483], [8.189, 0.757, 4.797]], "O": [[0.507, 3.144, 9.383], [0.585, 3.421, 3.28], [1.863, 2.89, 6.948], [9.845, 5.399, 5.652], [6.877, 7.857, 1.786], [6.379, 2.87, 1.058], [2.431, 0.316, 6.104], [8.708, 7.645, 5.081], [0.891, 7.268, 4.463]], "Si": [[1.381, 9.644, 6.893], [8.675, 5.848, 1.499], [5.872, 1.009, 9.046], [2.943, 5.151, 1.544], [7.561, 3.608, 7.921], [0.821, 7.205, 8.057], [0.765, 6.867, 0.556], [4.648, 8.306, 4.204], [1.41, 4.622, 9.293], [3.839, 0.414, 0.753], [6.49, 0.476, 4.399], [6.719, 6.923, 7.868], [4.338, 5.692, 9.402], [8.587, 2.451, 5.379], [8.849, 7.993, 9.576], [9.768, 6.586, 4.53], [6.889, 4.272, 0.237], [9.376, 5.055, 7.162], [2.89, 1.885, 5.998], [6.077, 9.069, 9.67], [5.771, 2.102, 6.574], [4.04, 2.503, 3.132], [1.061, 2.079, 4.035], [5.645, 9.373, 6.779], [3.664, 7.182, 6.768], [6.34, 9.32, 2.091], [4.096, 5.494, 4.259], [9.531, 4.135, 2.95], [4.762, 3.086, 0.397], [8.805, 8.478, 6.489], [9.867, 0.3, 4.766], [2.007, 7.232, 3.297], [6.436, 3.384, 4.172], [9.436, 3.16, 0.068], [0.976, 9.615, 9.776], [8.462, 0.239, 0.504]]}}, "structure_relaxed_by_dft": {"cubic_cell_side_angstrom": 10.327, "positions_angstrom": {"Al": [[3.189, 8.148, 1.082], [7.548, 1.913, 2.189], [2.185, 10.113, 2.652], [0.381, 2.099, 7.556], [3.237, 4.207, 6.999], [5.736, 6.524, 1.98]], "N": [[5.383, 4.365, 9.735], [8.119, 3.805, 9.507], [9.094, 3.247, 7.103], [5.139, 6.727, 3.728], [5.176, 9.815, 8.366], [4.89, 4.026, 3.893], [4.222, 2.687, 6.627], [10.316, 1.893, 5.416], [2.708, 5.648, 3.169], [4.977, 9.277, 0.801], [5.766, 0.521, 5.945], [6.912, 3.108, 5.783], [7.068, 8.375, 6.837], [9.485, 7.758, 7.894], [0.988, 0.243, 8.306], [2.993, 4.819, 8.713], [7.106, 7.69, 9.388], [0.682, 0.477, 3.451], [1.309, 7.827, 9.547], [3.507, 5.676, 5.895], [4.486, 8.392, 5.909], [7.025, 5.409, 1.396], [9.06, 1.751, 0.866], [9.289, 5.84, 3.104], [6.497, 2.235, 8.083], [3.143, 8.549, 3.305], [9.402, 4.28, 1.289], [2.729, 2.345, 4.364], [3.675, 3.571, 1.586], [0.435, 5.48, 8.124], [9.394, 6.791, 0.323], [3.571, 1.014, 2.302], [7.118, 0.104, 9.756], [7.578, 0.082, 1.986], [4.519, 1.562, 9.995], [10.14, 9.524, 6.025], [8.21, 3.248, 3.665], [4.901, 6.741, 8.096], [5.788, 9.442, 3.684], [1.425, 7.676, 1.802], [9.582, 9.438, 10.215], [2.026, 7.953, 7.043], [2.325, 9.877, 0.586], [1.511, 5.285, 0.526], [7.623, 5.417, 7.489], [4.066, 6.39, 0.733], [5.946, 1.87, 3.475], [8.178, 0.757, 4.802]], "O": [[0.508, 3.133, 9.363], [0.591, 3.421, 3.278], [1.856, 2.901, 6.938], [9.817, 5.396, 5.634], [6.878, 7.839, 1.799], [6.376, 2.848, 1.044], [2.438, 0.321, 6.108], [8.679, 7.653, 5.054], [0.88, 7.268, 4.461]], "Si": [[1.381, 9.635, 6.886], [8.653, 5.841, 1.489], [5.87, 1.0, 9.038], [2.934, 5.139, 1.546], [7.541, 3.603, 7.906], [0.813, 7.191, 8.036], [0.761, 6.853, 0.548], [4.639, 8.299, 4.196], [1.406, 4.617, 9.28], [3.836, 0.413, 0.751], [6.486, 0.479, 4.397], [6.706, 6.915, 7.845], [4.335, 5.687, 9.39], [8.584, 2.457, 5.378], [8.833, 7.976, 9.551], [9.74, 6.586, 4.517], [6.882, 4.258, 0.228], [9.359, 5.051, 7.147], [2.893, 1.892, 5.999], [6.07, 9.046, 9.663], [5.759, 2.101, 6.568], [4.047, 2.494, 3.129], [1.071, 2.076, 4.025], [5.628, 9.364, 6.766], [3.655, 7.177, 6.762], [6.338, 9.304, 2.094], [4.083, 5.486, 4.262], [9.523, 4.132, 2.941], [4.752, 3.077, 0.384], [8.787, 8.472, 6.473], [9.86, 0.301, 4.757], [1.99, 7.221, 3.291], [6.426, 3.388, 4.168], [9.423, 3.153, 0.071], [0.975, 9.594, 9.765], [8.459, 0.234, 0.511]]}}, "run_times": ["melt and quench on the learned potential PET-MAD-S 1.6 (with VASP's single points, to correct its pressure), 6 runs (99 to 104 atoms): 7,105 to 8,020 s each on 4 vCPUs (AMD EPYC).", "r²SCAN+rVV10 relaxation in VASP, 6 runs (99 to 104 atoms): 218 to 366 s each on 16 vCPUs (AMD EPYC).", "r²SCAN response to a field in VASP, 4 runs (99 atoms): 428 to 1,128 s each on 16 vCPUs (AMD EPYC, Intel Xeon).", "r²SCAN+rVV10 force constants in VASP, 4 runs (99 atoms): 441 to 851 s each on 16 vCPUs (AMD EPYC).", "r²SCAN+rVV10 elastic constants in VASP, 6 runs (99 to 104 atoms): 428 to 923 s each on 16 vCPUs (AMD EPYC, Intel Xeon).", "HSE06 levels in VASP, 4 runs (99 atoms): 77 to 220 s each on 16 vCPUs (AMD EPYC).", "r²SCAN optical spectrum in VASP, 4 runs (99 atoms): 255 to 506 s each on 16 vCPUs (AMD EPYC)."]}